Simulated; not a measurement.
{"formula": "Sr2Pd3Sb", "space_group": "R-3m", "property": "plasma frequency and Fermi velocity", "method": {"name": "r²SCAN", "program": "The DFT code and BoltzTraP2 26.3.1", "known_error": "In our tests on 28 metals, its plasma frequencies missed the measured ones by 13% in the median and were mostly too high, most of all in the magnets Fe and FeSn, at 1.7 and 2.6 times the measured."}, "notes": ["BoltzTraP2 interpolated the bands from 189 irreducible k-points. The sums over the Fermi surface are at 300 K, without spin–orbit coupling. The plasma frequency is Drude's, unscreened. All electrons are taken to have one mean free path λ, which isn't calculated. Correlations that make electrons heavier are left out."], "structure": {"cell": {"a": 5.828, "c": 13.408}, "sites": [["Sr", "6c", 0, 0, 0.3757], ["Pd", "9d", 0.5, 0, 0.5], ["Sb", "3a", 0, 0, 0]], "relaxed_in": "r²SCAN", "starting_structure": "a calculated one from the Alexandria database"}, "values": {"plasma_frequency_eV": 4.15, "rms_fermi_velocity_1e5_m_per_s": 6.19, "resistivity_times_mean_free_path_1e-16_ohm_m2": 19.2, "lowest_plasma_frequency_eV": 3.48, "highest_plasma_frequency_eV": 5.23, "resistivity_times_mean_free_path_along_best_axis_1e-16_ohm_m2": 13.6, "resistivity_times_mean_free_path_along_worst_axis_1e-16_ohm_m2": 24.3}, "ground_state": {"method": "r²SCAN", "program": "dft", "energy_above_hull_meV_per_atom": 74, "magnetic_order": "none"}, "notes_on_the_results": {"notes": ["The plasma frequency is 3.48 eV in the ab plane and 5.23 along c, with a root mean square of 4.15. On their own k-mesh, these sums have 0.38 states per eV and atom at the Fermi level.", "The resistivity times λ is 24.3 × 10⁻¹⁶ Ω m² in the ab plane and 13.6 along c, with a harmonic mean of 19.2."]}, "run_times": {"this_property": ["r²SCAN single point with band energies, 2 runs (6 atoms, 7×7×7 k-mesh): 14 s (bands at 77 k-points) and 20 s (bands at 189 k-points) on 4 vCPUs (AMD EPYC).", "r²SCAN single point with band energies (6 atoms, 7×7×7 k-mesh, bands at 320 k-points): 15 s on 16 vCPUs (AMD EPYC).", "BoltzTraP2, band interpolation and Boltzmann transport, 2 runs (6 atoms, 5 bands): 9 s (77 irreducible k-points) and 10 s (189 irreducible k-points) on 4 vCPUs (Intel Xeon).", "Together these used 7.5 vCPU-minutes."]}}